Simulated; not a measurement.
{"formula": "CrThS3", "space_group": "Pnma", "property": "dielectric response", "method": {"name": "r²SCAN finite displacements for the vibrations and the Born charges, by forces and Berry phases, and HSE06 perturbation theory for the electronic permittivity, at 0 K, in its magnetic order and averaged over that order's domains", "program": "dft", "known_error": "In our tests of this method on magnetic insulators in which HSE06 gave a value, most of them with a U, the electronic permittivity was typically 5% from the measured one (12 crystals, whose mean errors reached 10%), and the static one typically 7% (15, many measured at room temperature, whose mean errors reached 21%)."}, "notes": ["Perturbation theory here doesn't take r²SCAN with spin, so the electronic permittivity is HSE06's, on the same structure.", "The indices and the reflectance, at normal incidence, hold well below the gap and above the vibrations, and the polarisability is by Clausius and Mossotti's relation. A single permittivity is a mean over directions, and the single index and the reflectance follow from the mean electronic permittivity. The principal indices are listed lowest first, and the birefringence is their spread.", "Tensors have x along a and y in the plane of a and b, and a Born tensor is that of the atom at its site's listed position, with a row for each direction of the field. An element's sites are numbered in the structure's order.", "The listed frequencies are harmonic, at Γ and transverse, with each degenerate set given once. Stability away from Γ wasn't calculated.", "The values leave out spin–orbit coupling.", "The remaining notes are on the crystal's structure and ground state.", "r²SCAN can choose the wrong magnetic order, or give one to a crystal that really has none."], "caution": "Some of these results are doubtful; see the notes after them.", "values": {"static_permittivity": 20.8, "electronic_permittivity": 7.96, "ionic_permittivity": 12.9, "refractive_index": 2.82, "principal_refractive_indices": [2.751, 2.793, 2.917], "birefringence": 0.165, "reflectance_below_the_gap": 0.227, "electronic_polarisability_Å3_per_formula_unit": 17.4, "static_permittivity_tensor": [[20.6, 0, 0], [0, 19.6, 0], [0, 0, 22.4]], "electronic_permittivity_tensor": [[8.51, 0, 0], [0, 7.8, 0], [0, 0, 7.57]], "born_charges_e": [{"site": "Cr", "mean": 1.48, "tensor": [[1.58, -0.56, -0.15], [-0.04, 1.35, -0.42], [0.01, -0.11, 1.51]]}, {"site": "Th", "mean": 5.98, "tensor": [[6.36, 0, 0.08], [0, 5.88, 0], [0.3, 0, 5.7]]}, {"site": "S1", "mean": -2.29, "tensor": [[-2.41, 0, -0.74], [0, -2.06, 0], [-0.88, 0, -2.42]]}, {"site": "S2", "mean": -2.58, "tensor": [[-2.77, -0.05, -0.25], [0.16, -2.58, -0.47], [-0.42, -0.34, -2.4]]}], "infrared_active_frequencies_cm-1": [73, 74, 91, 100, 110, 114, 114, 137, 143, 149, 175, 201, 210, 212, 228, 239, 259, 278, 295, 301, 303, 307, 315, 328, 356], "permittivity_that_each_adds": [0.03, 0.0, 3.05, 0.18, 2.17, 0.45, 0.0, 0.97, 0.01, 1.04, 0.0, 0.19, 1.51, 0.82, 1.24, 0.32, 0.0, 0.29, 0.06, 0.0, 0.02, 0.0, 0.12, 0.27, 0.14], "other_optical_frequencies_cm-1": [50, 63, 71, 74, 86, 95, 100, 113, 117, 124, 166, 174, 202, 208, 210, 227, 228, 231, 231, 236, 236, 237, 247, 262, 265, 276, 300, 301, 322, 326, 333, 355], "highest_polar_longitudinal_frequency_cm-1": 372}, "structure": {"cell": {"a": 7.478, "b": 8.921, "c": 6.239}, "sites": [["Cr", "4a", 0, 0, 0], ["Th", "4c", 0.1166, 0.25, 0.452], ["S", "4c", 0.4599, 0.25, 0.6352], ["S", "8d", 0.1673, 0.5567, 0.6757]], "relaxed_in": "r²SCAN", "starting_structure": "a calculated one from the Materials Project"}, "ground_state": {"method": "r²SCAN", "program": "dft", "energy_above_hull_meV_per_atom": 0, "magnetic_order": "antiferromagnetic"}, "notes_on_the_results": {"notes": ["Of the 12.9 that the ions add to the mean permittivity, 3.05 comes from the vibration at 91 cm⁻¹ (kinetic energy 44% S, 31% Cr and 26% Th), 2.17 from that at 110 cm⁻¹ (45% Cr, 28% S and 28% Th) and 1.51 from that at 210 cm⁻¹ (84% S). The polar vibrations' mean frequency, weighted by what each adds and taken over inverse squares, is 127 cm⁻¹.", "The lowest optical vibration's kinetic energy is 63% Th and 32% Cr, and the highest one's 68% S and 32% Cr.", "Where the gap without exact exchange is narrow or closed, as it is here, HSE06's electronic permittivity can be far off.", "The structure's symmetry forbids piezoelectricity.", "For comparison, the crystal was relaxed again and calculated wholly in PBEsol, with a U of 2.8 eV on Cr. Its volume there is 2.8% smaller. Its gap on the k-mesh is then 0.89 eV. That gives a mean electronic permittivity of 10.48 and a static one of 22.7, with the lowest vibration at 62 cm⁻¹. That relaxation, and any run in PBEsol with phonons or Berry phases, count in this record's times, but not in its values.", "The remaining notes are on the crystal's structure and ground state.", "In its magnetic order, a distortion shifts atoms by up to 0.03 Å, which is averaged out in the structure that is given.", "Without a U, the gap in r²SCAN of a compound with moments on an open d shell can be several times too narrow."]}, "run_times": {"this_property": ["r²SCAN finite-difference Γ-point phonons with their ground state (40 atoms, 48 k-points, spin-polarised): 44 min on 16 vCPUs (AMD EPYC).", "r²SCAN single point with Berry-phase polarisation, 35 runs (40 atoms, 90 k-points, spin-polarised): 72 s to 4.2 min each on 16 vCPUs, summing to 1.7 h.", "HSE06 single point (40 atoms, 12 k-points, spin-polarised): 2.1 min on 16 vCPUs (AMD EPYC).", "HSE06 DFPT permittivity and Born charges with their ground state (40 atoms, 12 k-points, further k-points of its own for the field's response, spin-polarised): 21 min on 32 vCPUs (AMD EPYC).", "PBEsol+U single point, 2 runs (40 atoms, 12 k-points, spin-polarised): 29 to 35 s each on 4 vCPUs (AMD EPYC).", "PBEsol+U single point, 2 runs (40 atoms, spin-polarised): 28 s (48 k-points) and 38 s (64 k-points) on 16 vCPUs (AMD EPYC).", "PBEsol+U search for the lowest filling of the orbitals (40 atoms, 4 k-points, spin-polarised, light settings): 2.3 min on 4 vCPUs (AMD EPYC).", "PBEsol+U relaxation (40 atoms, 24 k-points, spin-polarised, 6 steps): 36 s on 16 vCPUs (AMD EPYC).", "PBEsol+U single point with band energies, 3 runs (40 atoms, 48 k-points, spin-polarised): from 79 s (bands at 22 k-points) to 2.1 min (bands at 63 k-points) on 16 vCPUs (AMD EPYC), summing to 5.1 min.", "PBEsol+U DFPT Γ-point phonons, permittivity and Born charges with their ground state (40 atoms, 36 k-points, further k-points of its own for the field's response, spin-polarised): 26 min on 16 vCPUs (AMD EPYC).", "Together these used 60 vCPU-hours."]}}